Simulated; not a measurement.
{"formula": "RbZn4(BO3)3", "space_group": "P2/c", "property": "Seebeck coefficient against doping and temperature", "of": {"carriers": "holes"}, "method": {"name": "Boltzmann equation at a constant relaxation time, on r²SCAN's bands with spin–orbit coupling", "program": "The DFT code and BoltzTraP2 26.3.1", "known_error": "In our only tests with gaps over 1 eV in r²SCAN, on three oxides and TiCoSb, whose gaps reach 2.2 eV, it fell short of all 14 measured coefficients, typically by a third. Our checks add no k-points between the lines that a note describes, so a value can occasionally be off by several times what they show, above all where many bands cross near an edge, as in a supercell."}, "notes": ["Each mass is that of one parabolic band with as many holes and the same conductivity or Seebeck coefficient.", "The values without an axis are for grains of all orientations side by side. In so low a symmetry the axes are the conductivity's principal ones, which are found anew at each doping and temperature.", "While one sign of carrier conducts, the coefficient depends on how the relaxation time changes with energy, and not on its length. The second set of values has scattering in proportion to the density of states, which in doped crystals missed measurements by more, nearly always falling short, and sometimes had the wrong sign.", "The highest power factor is sought among the dopings of 10¹⁷ to 10²¹ per cm³ that give the coefficient the carriers' own sign, and leave the Fermi level within 0.5 eV of the gap.", "Doping only moves the Fermi level in the static crystal's bands, which is crude at 10²¹ per cm³. Phonon drag and polarons are left out, and whether the crystal can be so doped or so heated isn't calculated.", "The remaining notes are on the crystal's structure and ground state.", "The gap in r²SCAN is typically 20 to 30% too narrow, by our tests."], "values": {"net_doping_per_cm3": [1e+18, 1e+19, 1e+20, 1e+21], "seebeck_coefficient_microvolt_per_K": {"300 K": [745, 546, 348, 146], "600 K": [780, 581, 382, 178], "900 K": [793, 595, 396, 192]}, "seebeck_coefficient_with_scattering_by_density_of_states_microvolt_per_K": {"300 K": [750, 551, 353, 162], "600 K": [797, 599, 400, 198], "900 K": [807, 608, 409, 204]}, "seebeck_coefficient_by_axis_microvolt_per_K": {"best conducting": {"300 K": [742, 543, 344, 145], "600 K": [779, 580, 381, 178], "900 K": [793, 595, 396, 192]}, "second": {"300 K": [744, 546, 347, 146], "600 K": [780, 582, 383, 179], "900 K": [793, 595, 396, 191]}, "third": {"300 K": [775, 576, 376, 158], "600 K": [784, 586, 386, 178], "900 K": [795, 596, 397, 192]}}, "conductivity_over_relaxation_time_1e18_per_ohm_m_s": {"300 K": [0.0072, 0.072, 0.72, 7.0], "600 K": [0.0064, 0.064, 0.64, 6.1], "900 K": [0.0056, 0.056, 0.56, 5.3]}, "conductivity_over_relaxation_time_by_axis_1e18_per_ohm_m_s": {"best conducting": {"300 K": [0.012, 0.12, 1.2, 12], "600 K": [0.011, 0.11, 1.1, 10], "900 K": [0.0093, 0.093, 0.92, 8.8]}, "second": {"300 K": [0.0078, 0.078, 0.78, 7.6], "600 K": [0.0069, 0.069, 0.69, 6.7], "900 K": [0.0061, 0.061, 0.6, 5.7]}, "third": {"300 K": [0.0016, 0.016, 0.16, 1.8], "600 K": [0.0016, 0.016, 0.16, 1.6], "900 K": [0.0014, 0.014, 0.14, 1.3]}}, "fermi_level_below_the_valence_band_top_eV": {"300 K": [-0.17, -0.11, -0.05, 0.02], "600 K": [-0.38, -0.26, -0.14, 0.0], "900 K": [-0.6, -0.42, -0.24, -0.04]}, "conductivity_mass_in_electron_masses": {"300 K": [3.9, 3.9, 3.9, 4.0], "600 K": [4.4, 4.4, 4.4, 4.6], "900 K": [5.0, 5.1, 5.1, 5.3]}, "seebeck_mass_in_electron_masses": {"300 K": [7.0, 7.0, 6.9, 5.9], "600 K": [4.6, 4.6, 4.5, 4.0], "900 K": [3.4, 3.4, 3.4, 3.0]}, "highest_power_factor_over_relaxation_time_1e10_W_per_m_K2_s": {"300 K": 16, "600 K": 20, "900 K": 19}, "doping_at_that_power_factor_per_cm3": {"300 K": 7e+20, "600 K": 9e+20, "900 K": 1e+21}, "seebeck_coefficient_at_that_power_factor_microvolt_per_K": {"300 K": 180, "600 K": 192, "900 K": 195}, "gap_of_these_bands_eV": 3.44}, "structure": {"cell": {"a": 6.854, "b": 5, "c": 12.696, "beta": 92.46}, "sites": [["Rb", "2e", 0, 0.2289, 0.25], ["Zn", "4g", 0.209, 0.3348, 0.5609], ["Zn", "4g", 0.487, 0.1494, 0.1246], ["B", "2f", 0.5, 0.6538, 0.25], ["B", "4g", 0.1897, 0.1531, 0.9535], ["O", "2f", 0.5, 0.3773, 0.25], ["O", "4g", 0.0436, 0.2525, 0.8914], ["O", "4g", 0.2628, 0.1057, 0.4381], ["O", "4g", 0.2737, 0.2956, 0.0378], ["O", "4g", 0.4065, 0.2087, 0.669]], "relaxed_in": "r²SCAN", "starting_structure": "a measured one from the Crystallography Open Database"}, "ground_state": {"method": "r²SCAN", "program": "dft", "energy_above_hull_meV_per_atom": 4, "magnetic_order": "none"}, "notes_on_the_results": {"notes": ["The bands have a gap of 3.44 eV, against a gap of 3.44 eV without spin–orbit coupling.", "The sums count the calculated bands' states within 1.2 eV of the band edges, with BoltzTraP2's limit on the Fermi function's argument (fd._FD_XMAX) set to 60. For the second set, our script finds the mean squared velocity at each energy in bins of 0.005 meV, on up to eight randomly shifted k-meshes.", "BoltzTraP2 interpolated the bands from 946 k-points that symmetry leaves distinct, and misses further points near the edges by about 1 meV. The crystal's lattice planes lie up to 12.7 Å apart, so each k-point near a band edge was put on a line of 16 across the zone, at right angles to those planes. As a check, the sums were repeated with lines of half as many, and with a Fourier series that is smoother from one line to the next, each time with other random shifts. That changes the given tables of Seebeck coefficients and conductivities by 2% or less, with a coefficient's size taken as at least 86 μV/K and at most 500."]}, "run_times": {"this_property": ["r²SCAN+SOC single point with band energies, 3 runs (34 atoms, 24 k-points): from 71 s (bands at 35 k-points) to 3.1 min (bands at 169 k-points) on 16 vCPUs (Intel Xeon), summing to 6.0 min.", "r²SCAN+SOC single point with band energies, 5 runs (34 atoms, 24 k-points, bands at 146 k-points): 94 s to 11 min each on 16 vCPUs (Intel Xeon), summing to 26 min.", "BoltzTraP2, band interpolation and Boltzmann transport, 3 runs (34 atoms, 14 bands): from 18 s (479 irreducible k-points) to 37 s (946 irreducible k-points) on 4 vCPUs (AMD EPYC), summing to 80 s.", "Together these used 8.6 vCPU-hours."]}}